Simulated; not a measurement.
{"series": "Selective deposition: GeCl₄ [germanium tetrachloride], with no inhibitor, on two surfaces. The first is each member in turn, and the second is amorphous SiO₂ with 4.1 OH per nm²", "what_changes": "the first surface", "about": "These values are gathered from the members' own records, and the series may have further members that aren't given here. A pair of members is compared in the methods that have both. The methods disagree on it if two put it in opposite orders, each by more than any stated margin, and it's otherwise too close to tell if one is within that margin. Signs are counted likewise. A percentage is null where the mean size is within the margin. Agreement between methods doesn't show that they're right.", "quantities": [{"quantity": "the precursor's binding energy on the first clean surface less that on the second, in eV, which is negative where the first binds it more strongly", "methods_and_checks": ["Plane-wave PAW DFT, on periodic slabs. Learned potentials quenched any glass and proposed the poses and paths, and r²SCAN+rVV10 refined the lowest, so it gives the structures, bond lengths and charges. The other functionals' energies are single points on those structures, with hybrids only where the slab has a gap. A lower pose or path may exist, and only a few sorts of first reaction were searched. This method's transition states missed our check against measurements: r²SCAN+rVV10 put 18 of 19, mostly of small molecules on silicon and metals, lower against the gas than experiments do, and was off by 0.38 eV on average (76% of their mean size, or 3.7 decades in a rate at 250 °C), and rev-vdW-DF2 by 0.30 eV (59%). A second check judged r²SCAN+rVV10's mean errors by pass marks that we fixed beforehand. Its measurements are mostly of small molecules, and its desorptions mostly of weakly bound ones, near 200 K. The 55 free-energy barriers to desorption from metals were 22% off, mostly too high, which passes, but is no better than guessing one value for all (rev-vdW-DF2 was 30% off, mostly too low, and misses). Without Au and Ag r²SCAN+rVV10's error is 32%, which would miss. The 31 on bare oxides and graphite were 18% off, which passes (rev-vdW-DF2 was 29% off, and misses). The 20 prefactors of desorption were 1.5 decades off, mostly too high, which only just passes, but is no better than guessing one value for all. The 16 free-energy barriers to a first reaction on metals were 26% off, mostly too low, which misses (rev-vdW-DF2 was 26% off, mostly too low, and misses). The 14 free-energy barriers to a layer's decomposition on metals were 51% off, mostly too high, which misses, and is no better than guessing one value for all (rev-vdW-DF2 was 50% off, and misses). The worst was four times too high, in a perfect layer that left its fragments no free site, and 3 more layers gave no value. The 10 chances that a precursor reacts at a collision were 4.2 decades off, too high in 8, which misses, and is no better than guessing one value for all (rev-vdW-DF2 was 4.0 decades off, too high in 8, and misses). About half of those references are our estimates from the dose that saturates a face, whereas the calculation is for its best site. The 12 chances that H₂ or CH₄ reacts at a collision with a metal were 1.6 decades off, too high in 12, which passes (rev-vdW-DF2 was 1.0 decades off, too high in 10, and passes). The 43 full layers' densities were 27% off, which misses. On metals the outcome was right for 42 of 43 molecules that react on heating, and 18 of 27 that leave whole, which misses. Another 5 of its slowest cases hadn't ended. No rate was checked for a precursor of Mo, Ru or Hf, on a native oxide, or for any precursor on a layer. These are calculated steps on ideal slabs, and no forecast of whether or where a film grows, even where the methods agree. A rule that we built on such steps called 22 of 50 published cases of selective deposition rightly (44%), where always saying “no selectivity” gets 25."], "members": [{"member": "Ge(100)-(2×1), with one H on each dimer atom", "note": "Our H-terminated Ge(100) is taken to keep all its H, but a dimer's loss of H₂ costs only 1.3 eV on average in r²SCAN+rVV10. So a hot face has some bare dimers, whose reactions are left out, and can outweigh those that are given.", "r²SCAN+rVV10": 0.24, "rev-vdW-DF2": 0.25, "optB88-vdW": 0.35, "HSE06-D3(BJ)": 0.24, "ωB97M-V": 0.16}, {"member": "Si(100)-(2×1), with one Cl on each dimer atom", "r²SCAN+rVV10": 0.32, "rev-vdW-DF2": 0.29, "optB88-vdW": 0.41, "HSE06-D3(BJ)": 0.4, "ωB97M-V": 0.3}, {"member": "Si(100)-(2×1), with one H on each dimer atom", "note": "Our H-terminated Si(100) is taken to keep all its H, but a dimer's loss of H₂ costs only 2.2 eV on average in r²SCAN+rVV10. So a hot face has some bare dimers, whose reactions are left out, and can outweigh those that are given.", "r²SCAN+rVV10": 0.29, "rev-vdW-DF2": 0.24, "optB88-vdW": 0.36, "HSE06-D3(BJ)": 0.29, "ωB97M-V": 0.2}, {"member": "Si(110), with one H on each top Si atom", "r²SCAN+rVV10": 0.3, "rev-vdW-DF2": 0.25, "optB88-vdW": 0.37, "HSE06-D3(BJ)": 0.34, "ωB97M-V": 0.26}, {"member": "Si₀.₅Ge₀.₅(100)-(2×1), with one H on each dimer atom", "note": "Our H-terminated SiGe(100) is taken to keep all its H, but a dimer's loss of H₂ costs only 1.7 eV on average in r²SCAN+rVV10. So a hot face has some bare dimers, whose reactions are left out, and can outweigh those that are given.", "r²SCAN+rVV10": 0.26, "rev-vdW-DF2": 0.24, "optB88-vdW": 0.35, "HSE06-D3(BJ)": 0.26, "ωB97M-V": 0.18}, {"member": "bare Ge(100), with buckled dimers (p(2×2))", "note": "Its binding on bare Ge has these doubts. Scissions were searched for within a row of dimers. One across the trough between two rows is given only if a pose fell that way, and its top might be lower, as one molecule's was by 0.25 eV.", "r²SCAN+rVV10": 0.15, "rev-vdW-DF2": 0.14, "optB88-vdW": 0.25, "HSE06-D3(BJ)": 0.12}, {"member": "bare Si(100), with buckled dimers (p(2×2))", "note": "Its binding on bare Si has these doubts. The search for poses also met a reacted state (GeCl₄ → GeCl₂* + Cl* + Cl*) at about -4.9 eV in r²SCAN+rVV10, below the bound molecule and every product on the surface that is given. No path to it is given, so the molecule may be held more firmly than these values and rates suggest. Scissions were searched for within a row of dimers. One across the trough between two rows is given only if a pose fell that way, and its top might be lower, as one molecule's was by 0.25 eV.", "r²SCAN+rVV10": 0.16, "rev-vdW-DF2": 0.1, "optB88-vdW": 0.22, "HSE06-D3(BJ)": 0.12}, {"member": "bare Si₀.₅Ge₀.₅(100), with buckled dimers (p(2×2))", "note": "Its binding on bare SiGe has these doubts. Scissions were searched for within a row of dimers. One across the trough between two rows is given only if a pose fell that way, and its top might be lower, as one molecule's was by 0.25 eV.", "r²SCAN+rVV10": 0.14, "rev-vdW-DF2": 0.11, "optB88-vdW": 0.22, "HSE06-D3(BJ)": 0.09}]}, {"quantity": "log₁₀ of the precursor's uptake on the first surface over that on the second, at 250 °C", "methods_and_checks": ["Plane-wave PAW DFT, on periodic slabs. Learned potentials quenched any glass and proposed the poses and paths, and r²SCAN+rVV10 refined the lowest, so it gives the structures, bond lengths and charges. The other functionals' energies are single points on those structures, with hybrids only where the slab has a gap. A lower pose or path may exist, and only a few sorts of first reaction were searched. Rates are by transition-state theory, with the precursor at 10 Pa, and some vibrations only estimated. They can't exceed the collisions, so methods that reach that limit agree whatever their barriers. The precursor's uptake is how often an empty site gains it for at least a second. Where the bound molecule stays that long, every collision is assumed to count, less any that a calculated saddle before that state turns back. Otherwise it's the collisions times the chance of its likeliest reaction that leaves its central atom there. It has a range where a product can fall back or carry that atom off, or where the whole molecule, if it ignored its neighbours, would fill most sites but leaves within a second, as the further step that uses that state up takes a second or no time. Where r²SCAN+rVV10 has a by-product leave within that second, its calculated exit is the further step, and gives no range. A method that gives a member such a range has no value for it, so the tallies leave it out, and can overstate the agreement. An H that splits off on a metal is assumed not to return. rev-vdW-DF2 and optB88-vdW are close kin, so their agreement shows little. A star marks what is bound to the surface, and ·H a molecule or ligand that has taken up a hydrogen. This method's transition states missed our check against measurements: r²SCAN+rVV10 put 18 of 19, mostly of small molecules on silicon and metals, lower against the gas than experiments do, and was off by 0.38 eV on average (76% of their mean size, or 3.7 decades in a rate at 250 °C), and rev-vdW-DF2 by 0.30 eV (59%). A second check judged r²SCAN+rVV10's mean errors by pass marks that we fixed beforehand. Its measurements are mostly of small molecules, and its desorptions mostly of weakly bound ones, near 200 K. The 55 free-energy barriers to desorption from metals were 22% off, mostly too high, which passes, but is no better than guessing one value for all (rev-vdW-DF2 was 30% off, mostly too low, and misses). Without Au and Ag r²SCAN+rVV10's error is 32%, which would miss. The 31 on bare oxides and graphite were 18% off, which passes (rev-vdW-DF2 was 29% off, and misses). The 20 prefactors of desorption were 1.5 decades off, mostly too high, which only just passes, but is no better than guessing one value for all. The 16 free-energy barriers to a first reaction on metals were 26% off, mostly too low, which misses (rev-vdW-DF2 was 26% off, mostly too low, and misses). The 14 free-energy barriers to a layer's decomposition on metals were 51% off, mostly too high, which misses, and is no better than guessing one value for all (rev-vdW-DF2 was 50% off, and misses). The worst was four times too high, in a perfect layer that left its fragments no free site, and 3 more layers gave no value. The 10 chances that a precursor reacts at a collision were 4.2 decades off, too high in 8, which misses, and is no better than guessing one value for all (rev-vdW-DF2 was 4.0 decades off, too high in 8, and misses). About half of those references are our estimates from the dose that saturates a face, whereas the calculation is for its best site. The 12 chances that H₂ or CH₄ reacts at a collision with a metal were 1.6 decades off, too high in 12, which passes (rev-vdW-DF2 was 1.0 decades off, too high in 10, and passes). The 43 full layers' densities were 27% off, which misses. On metals the outcome was right for 42 of 43 molecules that react on heating, and 18 of 27 that leave whole, which misses. Another 5 of its slowest cases hadn't ended. No rate was checked for a precursor of Mo, Ru or Hf, on a native oxide, or for any precursor on a layer. Such calculations failed our test of whether they predict a measured selectivity. A kinetic rule, which we fixed beforehand, turned their energies into a call of growth on one surface, on the other, or with no selectivity. It was right for 22 of 50 published cases (44%), where always saying “no selectivity” is right for 25. Of the 25 selective cases it got 6 and had 3 backwards, and it called 9 of the other 25 selective. Where all the functionals agreed it was right for 19 of 38. On 24 further cases it got 11, as does that same guess. This tests the slabs, the energies and that rule together, and says nothing of any one energy's accuracy. The simpler comparisons of rates that are given here weren't tested themselves, and neither they nor the methods' agreement should be read as a forecast of whether or where a film grows. Each surface is one small, ideal patch, which is taken to stay as it is. A rate is that of the most reactive site that was found, however scarce, so a face with few such sites can seem as reactive as one with many. Steps, grain boundaries, dirt, later reactions, the precursor's decomposition in the gas and the growth of nuclei are left out, so a ratio of first steps' rates isn't a film's selectivity."], "members": [{"member": "Si(100)-(2×1), with one Cl on each dimer atom", "note": "By r²SCAN+rVV10, on Cl-terminated Si the precursor is taken up by reacting (GeCl₄ → GeCl₃* + Cl*, opening one of the face's Si–Si bonds), at under 10^-10 s⁻¹. On Cl-terminated Si part of that reaction's way has no calculated top, so the rate may be too high. On SiO₂ the precursor is taken up by reacting (O–H* + GeCl₄ → O–GeCl₃* + HCl), at about 10^-4 s⁻¹. On SiO₂ part of that reaction's way has no calculated top, so the rate may be too high. Its calculated uptake is at least tenfold faster on SiO₂ by all 4 methods. It's under 10^-4 s⁻¹ on both by rev-vdW-DF2 and HSE06-D3(BJ). Its reaction on Cl-terminated Si has these doubts. A stretch of its way has no located saddle, and a higher one may lie there. One of its bonds parts where no saddle was located, so its saddle is that of another stage. Its reaction on SiO₂ has these doubts. "}, {"member": "Si(100)-(2×1), with one H on each dimer atom", "note": "By r²SCAN+rVV10, on H-terminated Si the precursor is taken up by reacting (Si–H* + GeCl₄ → Si–GeCl₃* + HCl), at under 10^-10 s⁻¹. On SiO₂ the precursor is taken up by reacting (O–H* + GeCl₄ → O–GeCl₃* + HCl), at about 10^-4 s⁻¹. On SiO₂ part of that reaction's way has no calculated top, so the rate may be too high. Its calculated uptake is at least tenfold faster on SiO₂ by all 4 methods. It's under 10^-4 s⁻¹ on both by rev-vdW-DF2 and HSE06-D3(BJ). Its reaction on SiO₂ has these doubts. Our H-terminated Si(100) is taken to keep all its H, but a dimer's loss of H₂ costs only 2.2 eV on average in r²SCAN+rVV10. So a hot face has some bare dimers, whose reactions are left out, and can outweigh those that are given."}, {"member": "Si(110), with one H on each top Si atom", "note": "By r²SCAN+rVV10, on H-terminated Si(110) the precursor's uptake isn't known here. On SiO₂ the precursor is taken up by reacting (O–H* + GeCl₄ → O–GeCl₃* + HCl), at about 10^-4 s⁻¹. On SiO₂ part of that reaction's way has no calculated top, so the rate may be too high. Its reaction on SiO₂ has these doubts. "}, {"member": "Si₀.₅Ge₀.₅(100)-(2×1), with one H on each dimer atom", "note": "By r²SCAN+rVV10, on H-terminated SiGe the precursor is taken up by reacting (GeCl₄ → GeCl₃* + Cl*), at under 10^-10 s⁻¹, or at about 10^-8 s⁻¹ if the product of another path (Ge–H* + GeCl₄ → Ge–Cl* + GeHCl₃), which can fall back or desorb, is used up at once. On H-terminated SiGe every H is taken to stay, but some may leave as H₂ at this temperature, and the uptake at the freed atoms, which is left out, could be far faster and so overturn any lead of the other face's. On H-terminated SiGe a reaction whose path wasn't found could be faster. On SiO₂ the precursor is taken up by reacting (O–H* + GeCl₄ → O–GeCl₃* + HCl), at about 10^-4 s⁻¹. On SiO₂ part of that reaction's way has no calculated top, so the rate may be too high. Its calculated uptake is at least tenfold faster on SiO₂ by all 4 methods. It's under 10^-4 s⁻¹ on both by rev-vdW-DF2 and HSE06-D3(BJ). Its reaction on SiO₂ has these doubts. Our H-terminated SiGe(100) is taken to keep all its H, but a dimer's loss of H₂ costs only 1.7 eV on average in r²SCAN+rVV10. So a hot face has some bare dimers, whose reactions are left out, and can outweigh those that are given."}, {"member": "bare Ge(100), with buckled dimers (p(2×2))", "note": "By r²SCAN+rVV10, on bare Ge the precursor is taken up by reacting (GeCl₄ → GeCl₃* + Cl*), at about 10^2 s⁻¹. On SiO₂ the precursor is taken up by reacting (O–H* + GeCl₄ → O–GeCl₃* + HCl), at about 10^-4 s⁻¹. On SiO₂ part of that reaction's way has no calculated top, so the rate may be too high. Its calculated uptake is at least tenfold faster on bare Ge by all 4 methods. Its binding on bare Ge has these doubts. Scissions were searched for within a row of dimers. One across the trough between two rows is given only if a pose fell that way, and its top might be lower, as one molecule's was by 0.25 eV. Its reaction on SiO₂ has these doubts. ", "r²SCAN+rVV10": 6.0, "rev-vdW-DF2": 6.5, "optB88-vdW": 6.4, "HSE06-D3(BJ)": 7.6}, {"member": "bare Si(100), with buckled dimers (p(2×2))", "note": "By r²SCAN+rVV10, on bare Si the precursor is taken up by reacting (GeCl₄ → GeCl₃* + Cl*), at about 10^3 s⁻¹. On SiO₂ the precursor is taken up by reacting (O–H* + GeCl₄ → O–GeCl₃* + HCl), at about 10^-4 s⁻¹. On SiO₂ part of that reaction's way has no calculated top, so the rate may be too high. Its calculated uptake is at least tenfold faster on bare Si by all 4 methods. Its binding on bare Si has these doubts. The search for poses also met a reacted state (GeCl₄ → GeCl₂* + Cl* + Cl*) at about -4.9 eV in r²SCAN+rVV10, below the bound molecule and every product on the surface that is given. No path to it is given, so the molecule may be held more firmly than these values and rates suggest. Scissions were searched for within a row of dimers. One across the trough between two rows is given only if a pose fell that way, and its top might be lower, as one molecule's was by 0.25 eV. Its reaction on bare Si has these doubts. Another proposed path, which might be lower, came to nothing in DFT. Its reaction on SiO₂ has these doubts. ", "r²SCAN+rVV10": 7.1, "rev-vdW-DF2": 8.1, "optB88-vdW": 7.6, "HSE06-D3(BJ)": 8.3}, {"member": "bare Si₀.₅Ge₀.₅(100), with buckled dimers (p(2×2))", "note": "By r²SCAN+rVV10, on bare SiGe the precursor is taken up by reacting (GeCl₄ → GeCl₃* + Cl*), at about 10^3 s⁻¹. On SiO₂ the precursor is taken up by reacting (O–H* + GeCl₄ → O–GeCl₃* + HCl), at about 10^-4 s⁻¹. On SiO₂ part of that reaction's way has no calculated top, so the rate may be too high. Its calculated uptake is at least tenfold faster on bare SiGe by all 4 methods. Its binding on bare SiGe has these doubts. Scissions were searched for within a row of dimers. One across the trough between two rows is given only if a pose fell that way, and its top might be lower, as one molecule's was by 0.25 eV. Its reaction on bare SiGe has these doubts. Its reaction energy is that of a lower form of the product, to which no way was calculated. Its reaction on SiO₂ has these doubts. ", "r²SCAN+rVV10": 6.6, "rev-vdW-DF2": 7.1, "optB88-vdW": 6.9, "HSE06-D3(BJ)": 8.0}]}]}